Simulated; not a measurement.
{"formula": "C12H13ClN2O4", "space_group": "P2_1", "property": "band gap", "method": {"name": "HSE06, without phonons or spin–orbit coupling, but for the values that name the coupling", "program": "dft", "known_error": ""}, "notes": ["Coordinates of k are in the reciprocal axes of the conventional cell."], "structure": {"cell": {"a": 4.446, "b": 16.915, "c": 8.279, "beta": 95.97}, "sites": [["C", "2a", 0.0207, 0, 0.0017], ["C", "2a", 0.0219, 0.3958, 0.1859], ["C", "2a", 0.0202, 0.1812, 0.6622], ["C", "2a", 0.0474, 0.1163, 0.5577], ["C", "2a", 0.1358, 0.6129, 0.5896], ["C", "2a", 0.1856, 0.7413, 0.3838], ["C", "2a", 0.2052, 0.8551, 0.901], ["C", "2a", 0.2489, 0.9627, 0.095], ["C", "2a", 0.2727, 0.0529, 0.6013], ["C", "2a", 0.3402, 0.6727, 0.6318], ["C", "2a", 0.3513, 0.8878, 0.0461], ["C", "2a", 0.367, 0.7373, 0.5298], ["H", "2a", 0.0653, 0.5575, 0.968], ["H", "2a", 0.053, 0.4402, 0.5421], ["H", "2a", 0.1134, 0.563, 0.6693], ["H", "2a", 0.136, 0.3744, 0.2994], ["H", "2a", 0.2036, 0.7911, 0.3034], ["H", "2a", 0.2721, 0.7978, 0.8593], ["H", "2a", 0.288, 0.498, 0.2017], ["H", "2a", 0.3293, 0.1392, 0.8068], ["H", "2a", 0.3486, 0.9901, 0.2061], ["H", "2a", 0.3373, 0.3726, 0.7559], ["H", "2a", 0.4018, 0.4427, 0.526], ["H", "2a", 0.3666, 0.2943, 0.894], ["H", "2a", 0.53, 0.7837, 0.5623], ["O", "2a", 0.1892, 0.1863, 0.8063], ["O", "2a", 0.239, 0.409, 0.56], ["O", "2a", 0.2834, 0.9941, 0.509], ["O", "2a", 0.4457, 0.062, 0.7328], ["N", "2a", 0.1116, 0.4671, 0.1361], ["N", "2a", 0.4231, 0.3504, 0.867], ["Cl", "2a", 0.4326, 0.1678, 0.1829]], "relaxed_in": "r²SCAN+rVV10", "starting_structure": "a measured one from the Crystallography Open Database"}, "values": {"band_gap_eV": 3.87, "gap_type": "indirect", "valence_top_at": "zone-boundary point k = (0.5, 0, −0.5)", "conduction_bottom_at": "zone-boundary point k = (0, 0, 0.5)", "least_direct_gap_eV": 4.01, "least_direct_gap_at": "zone-boundary point k = (0.5, 0, −0.5)", "band_gap_with_spin_orbit_eV": 3.87}, "ground_state": {"method": "r²SCAN+rVV10", "program": "dft", "energy_above_hull_meV_per_atom": 198, "band_gap_eV": 3.07, "magnetic_order": "none"}, "notes_on_the_results": {"notes": ["Spin–orbit coupling doesn't change the gap in r²SCAN on this structure, and so is taken not to change HSE06's."]}, "run_times": {"this_property": ["HSE06 single point with band energies (64 atoms, 10 k-points, bands at 6 k-points): 48 s on 16 vCPUs (Intel Xeon).", "r²SCAN single point, 2 runs (64 atoms): 8 s (16 k-points) and 35 s (72 k-points) on 16 vCPUs.", "r²SCAN single point with band energies, 3 runs (64 atoms, 16 k-points): from 10 s (bands at 10 k-points) to 24 s (bands at 31 k-points) on 16 vCPUs, summing to 53 s.", "r²SCAN+SOC single point with band energies (64 atoms, 16 k-points, with a search for the band edges over many further k-points): 6.0 min on 16 vCPUs (Intel Xeon).", "Together these used 2.2 vCPU-hours.", "Of these, the runs added for a study of the band edges with spin–orbit coupling (methods run: r²SCAN, r²SCAN+SOC) used 2.0 vCPU-hours.", "A calculation may also rest on runs that weren't added for it."]}}